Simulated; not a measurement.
{"formula": "TaNbRu", "space_group": "P3m1", "property": "plasma frequency and Fermi velocity", "method": {"name": "r²SCAN", "program": "The DFT code and BoltzTraP2 26.3.1", "known_error": "In our tests on 28 metals, its plasma frequencies missed the measured ones by 13% in the median and were mostly too high, most of all in the magnets Fe and FeSn, at 1.7 and 2.6 times the measured."}, "notes": ["BoltzTraP2 interpolated the bands from 606 irreducible k-points. The sums over the Fermi surface are at 300 K, without spin–orbit coupling. The plasma frequency is Drude's, unscreened. All electrons are taken to have one mean free path λ, which isn't calculated. Correlations that make electrons heavier are left out."], "structure": {"cell": {"a": 4.511, "c": 5.547}, "sites": [["Ta", "1a", 0, 0, 0], ["Ta", "1b", "1/3", "2/3", 0.3287], ["Nb", "1a", 0, 0, 0.4997], ["Nb", "1c", "2/3", "1/3", 0.6648], ["Ru", "1b", "1/3", "2/3", 0.8386], ["Ru", "1c", "2/3", "1/3", 0.16]], "relaxed_in": "r²SCAN", "starting_structure": "a calculated one from the Open Quantum Materials Database"}, "values": {"plasma_frequency_eV": 4.82, "rms_fermi_velocity_1e5_m_per_s": 6.23, "resistivity_times_mean_free_path_1e-16_ohm_m2": 14.1, "lowest_plasma_frequency_eV": 4.69, "highest_plasma_frequency_eV": 5.07, "resistivity_times_mean_free_path_along_best_axis_1e-16_ohm_m2": 12.5, "resistivity_times_mean_free_path_along_worst_axis_1e-16_ohm_m2": 15.0}, "ground_state": {"method": "r²SCAN", "program": "dft", "energy_above_hull_meV_per_atom": 0, "magnetic_order": "none"}, "notes_on_the_results": {"notes": ["The plasma frequency is 4.69 eV in the ab plane and 5.07 along c, with a root mean square of 4.82. On their own k-mesh, these sums have 0.37 states per eV and atom at the Fermi level.", "The resistivity times λ is 15.0 × 10⁻¹⁶ Ω m² in the ab plane and 12.5 along c, with a harmonic mean of 14.1."]}, "run_times": {"this_property": ["r²SCAN single point with band energies, 4 runs (6 atoms, 525 k-points): from 13 s (bands at 102 k-points) to 33 s (bands at 320 k-points) on 4 vCPUs (AMD EPYC), summing to 98 s.", "r²SCAN single point with band energies (6 atoms, 525 k-points, bands at 606 k-points): 16 s on 16 vCPUs (AMD EPYC).", "BoltzTraP2, band interpolation and Boltzmann transport, 3 runs (6 atoms, 4 bands): from 6 s (606 irreducible k-points) to 10 s (231 irreducible k-points) on 4 vCPUs (AMD EPYC), summing to 25 s.", "Together these used 12 vCPU-minutes."]}}